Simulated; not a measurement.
{"formula": "Cd12Ge17B8O58", "space_group": "P-4", "property": "cell", "units": {"volume": "Å³ per atom", "a": "Å", "c": "Å"}, "notes": ["A calculated cell leaves out zero-point and thermal expansion, unless its method names them.", "The starting structure is a measured one from the Crystallography Open Database, with 95 atoms in the primitive cell.", "A method without structure_from relaxed the crystal itself. Its time sums all of its runs on this crystal, with any search of magnetic orders. A method with structure_from starts from that ground state, whose runs its time leaves out, and so does one with relaxed_again_from, which then relaxes the crystal by its own method. Runs on elements and free atoms, which many crystals share, are mostly left out too. Machines differ, so like runs' times can differ severalfold. K-points are counted before symmetry."], "calculated": {"the local density approximation": [{"method": "LDA", "program": "our DFT code", "values": {"volume": 10.73, "a": 14.78, "c": 4.667}, "vCPU_hours": 2.7, "longest_run": "Our DFT code, LDA single point with band energies (95 atoms, 12 k-points, bands at 54 k-points): 3.4 min on 16 vCPUs (AMD EPYC)"}], "GGAs": [{"method": "AM05", "program": "VASP 6.6.1", "values": {"volume": 11.16, "a": 14.978, "c": 4.724}}, {"method": "BLYP", "program": "our DFT code", "values": {"volume": 11.92, "a": 15.331, "c": 4.82}, "vCPU_hours": 1.8, "longest_run": "Our DFT code, BLYP single point with band energies (95 atoms, 12 k-points, bands at 53 k-points): 2.2 min on 16 vCPUs (AMD EPYC)"}, {"method": "PBE", "program": "VASP 6.6.1", "values": {"volume": 11.54, "a": 15.157, "c": 4.774}}, {"method": "PBE", "program": "our DFT code", "values": {"volume": 11.55, "a": 15.159, "c": 4.776}, "vCPU_hours": 4.0, "longest_run": "Our DFT code, PBE single point with band energies (95 atoms, 12 k-points, bands at 54 k-points): 10 min on 16 vCPUs (Intel Xeon)"}, {"method": "PBEsol", "program": "our DFT code", "values": {"volume": 11.1, "a": 14.949, "c": 4.719}, "vCPU_hours": 2.6, "longest_run": "Our DFT code, PBEsol single point (95 atoms, 12 k-points, spin-polarised): 3.0 min on 16 vCPUs (Intel Xeon)"}, {"method": "PBEsol", "program": "VASP 6.6.1", "values": {"volume": 11.09, "a": 14.947, "c": 4.716}}, {"method": "revPBE", "program": "our DFT code", "values": {"volume": 11.83, "a": 15.285, "c": 4.812}, "vCPU_hours": 1.9, "longest_run": "Our DFT code, revPBE single point with band energies (95 atoms, 12 k-points, bands at 19 k-points): 2.5 min on 16 vCPUs (Intel Xeon)"}, {"method": "RPBE", "program": "our DFT code", "values": {"volume": 11.94, "a": 15.331, "c": 4.824}, "vCPU_hours": 2.0, "longest_run": "Our DFT code, RPBE single point with band energies (95 atoms, 12 k-points, bands at 53 k-points): 2.3 min on 16 vCPUs (AMD EPYC)"}], "GGAs with dispersion forces": [{"method": "BEEF-vdW", "program": "VASP 6.6.1", "values": {"volume": 11.65, "a": 15.215, "c": 4.781}}, {"method": "optB86b-vdW", "program": "VASP 6.6.1", "values": {"volume": 11.24, "a": 15.027, "c": 4.73}}, {"method": "optB88-vdW", "program": "VASP 6.6.1", "values": {"volume": 11.35, "a": 15.079, "c": 4.744}}, {"method": "PBE+D3", "program": "our DFT code", "values": {"volume": 11.31, "a": 15.052, "c": 4.741}, "vCPU_hours": 1.8, "longest_run": "Our DFT code, PBE+D3 single point with band energies (95 atoms, 12 k-points, bands at 54 k-points): 2.4 min on 16 vCPUs (AMD EPYC)"}, {"method": "rev-vdW-DF2", "program": "VASP 6.6.1", "values": {"volume": 11.27, "a": 15.039, "c": 4.733}}, {"method": "revPBE+D3", "program": "our DFT code", "values": {"volume": 11.33, "a": 15.069, "c": 4.739}, "vCPU_hours": 2.4, "longest_run": "Our DFT code, revPBE+D3 single point with band energies (95 atoms, 12 k-points, bands at 54 k-points): 2.6 min on 16 vCPUs (Intel Xeon)"}, {"method": "rVV10", "program": "VASP 6.6.1", "values": {"volume": 11.59, "a": 15.182, "c": 4.776}}, {"method": "vdW-DF-cx", "program": "VASP 6.6.1", "values": {"volume": 11.13, "a": 14.973, "c": 4.717}}, {"method": "vdW-DF2", "program": "VASP 6.6.1", "values": {"volume": 12.11, "a": 15.417, "c": 4.839}}, {"method": "vdW-DF3-opt2", "program": "VASP 6.6.1", "values": {"volume": 11.22, "a": 15.015, "c": 4.727}}], "meta-GGAs": [{"method": "LAK", "program": "VASP 6.6.1", "values": {"volume": 11.41, "a": 15.112, "c": 4.747}}, {"method": "MS2", "program": "VASP 6.6.1", "values": {"volume": 11.08, "a": 14.945, "c": 4.713}}, {"method": "revTPSS", "program": "VASP 6.6.1", "values": {"volume": 11.29, "a": 15.029, "c": 4.747}}, {"method": "r²SCAN", "program": "our DFT code", "values": {"volume": 11.1, "a": 14.967, "c": 4.707}, "vCPU_hours": 2.7, "longest_run": "Our DFT code, r²SCAN single point with band energies (95 atoms, 12 k-points, bands at 54 k-points): 2.7 min on 16 vCPUs (AMD EPYC)"}, {"method": "r²SCAN", "program": "VASP 6.6.1", "values": {"volume": 11.14, "a": 14.982, "c": 4.715}}, {"method": "r²SCAN+D3", "program": "our DFT code", "values": {"volume": 10.99, "a": 14.92, "c": 4.692}, "vCPU_hours": 2.7, "longest_run": "Our DFT code, r²SCAN+D3 single point with band energies (95 atoms, 12 k-points, bands at 24 k-points): 2.7 min on 16 vCPUs (Intel Xeon)"}, {"method": "r²SCAN+D4", "program": "our DFT code", "values": {"volume": 11.01, "a": 14.926, "c": 4.693}, "vCPU_hours": 2.9, "longest_run": "Our DFT code, r²SCAN+D4 single point with band energies (95 atoms, 12 k-points, bands at 54 k-points): 2.7 min on 16 vCPUs (AMD EPYC)"}, {"method": "r²SCAN+rVV10", "program": "our DFT code", "values": {"volume": 10.98, "a": 14.915, "c": 4.689}, "vCPU_hours": 3.1, "longest_run": "Our DFT code, r²SCAN+rVV10 single point with band energies (95 atoms, 12 k-points, bands at 24 k-points): 3.3 min on 16 vCPUs (Intel Xeon)"}, {"method": "SCAN", "program": "VASP 6.6.1", "values": {"volume": 11.09, "a": 14.959, "c": 4.708}}], "hybrid functionals": [{"method": "B3LYP", "program": "our DFT code", "values": {"volume": 11.46, "a": 15.131, "c": 4.755}, "vCPU_hours": 5.8, "longest_run": "Our DFT code, B3LYP relaxation (95 atoms, 4 k-points, 8 steps): 4.2 min on 32 vCPUs (AMD EPYC)"}, {"method": "HSE06", "program": "our DFT code", "values": {"volume": 11.14, "a": 14.982, "c": 4.714}, "vCPU_hours": 6.4, "longest_run": "Our DFT code, HSE06 relaxation (95 atoms, 4 k-points, 7 steps): 5.4 min on 32 vCPUs (Intel Xeon)"}, {"method": "HSE06+D3", "program": "our DFT code", "values": {"volume": 10.89, "a": 14.871, "c": 4.68}, "vCPU_hours": 5.7, "longest_run": "Our DFT code, HSE06 single point with band energies (95 atoms, 4 k-points, bands at 1 k-point): 2.8 min on 32 vCPUs (Intel Xeon)"}, {"method": "HSEsol", "program": "our DFT code", "values": {"volume": 10.84, "a": 14.842, "c": 4.675}, "vCPU_hours": 28, "longest_run": "Our DFT code, HSEsol relaxation (95 atoms, 4 k-points, 8 steps): 35 min on 32 vCPUs (AMD EPYC)"}, {"method": "PBE0", "program": "our DFT code", "values": {"volume": 11.13, "a": 14.977, "c": 4.713}, "vCPU_hours": 6.3, "longest_run": "Our DFT code, PBE0 relaxation (95 atoms, 4 k-points, 7 steps): 4.2 min on 32 vCPUs (Intel Xeon)"}, {"method": "r²SCAN0", "program": "our DFT code", "values": {"volume": 10.89, "a": 14.874, "c": 4.676}, "vCPU_hours": 5.8, "longest_run": "Our DFT code, r²SCAN0 relaxation (95 atoms, 4 k-points, 6 steps): 3.0 min on 32 vCPUs (AMD EPYC)"}, {"method": "r²SCANh", "program": "our DFT code", "values": {"volume": 11.01, "a": 14.929, "c": 4.693}, "vCPU_hours": 5.1, "longest_run": "Our DFT code, r²SCAN single point with band energies (95 atoms, 12 k-points, bands at 24 k-points): 3.0 min on 16 vCPUs (Intel Xeon)"}]}, "without_a_value": [{"methods": ["HSE06 in VASP"], "why": "It gave no result. The cell is over our size limit for HSE06 in VASP, which counts its volume, electrons and k-points."}, {"methods": ["r²SCAN in ABINIT"], "why": "It gave no result. Our own script stopped ABINIT's run of band energies, because its log had been silent for 30 minutes. But ABINIT logs only the first k-point of such a run, so it was probably still working. That is listed as an error, though the stop was ours."}, {"methods": ["r²SCAN-L in VASP"], "why": "Our set-up doesn't run it."}, {"methods": ["OFR2 in VASP"], "why": "Our set-up doesn't run it."}]}